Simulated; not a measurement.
{"formula": "Rh2Pt8Zn", "space_group": "C2/m", "property": "orbital make-up of the electronic states", "method": {"name": "r²SCAN, with Löwdin's projections of the states", "program": "our DFT code", "known_error": "In our tests on 61 crystals, our DFT code and VASP agreed within 0.05 eV on a centre and 1 point on a share nine times in ten, but another choice of orbitals often changes a share by 10 to 60% of itself, and typically moves a centre by 0.1 eV, or by 0.3 for an early metal's d and 0.7 for a metal's p."}, "notes": ["Our DFT code projects the states on free atoms' orbitals, made orthogonal by Löwdin's method, and our own script averages over energy, so counts and shares are approximate.", "A shell's centre is the mean energy of the middle 80% of its filled states, over all its element's atoms, and its marks are the means around their 10% and 90% points. Its count includes its share of the bonds, so a formally empty shell has one too.", "In our tests against measurement (in arXiv:1505.05245 and arXiv:2007.11150), r²SCAN put the d states of Zn and Cd 1.6 to 3.2 eV too high.", "Energies are from the Fermi level, and states are counted down to −12 eV, or −17 for Zn 3d. A shell may have gaps between its marks, so its centre is a mean and needn't be a level. Weight in a distant band can pull a mark far out, and the centre too.", "Densities of states are of both spins, and are converged to about 5%, except beside narrow peaks and in dips. Those at the Fermi level are averaged over about 0.1 eV, so beside a steep edge they take in its tail.", "The rest of the states lies in shells that aren't named, such as most elements' outer s, or in no orbital, as between the atoms. Most metals' empty p shells aren't projected on, so their neighbours' counts and shares take in part of that weight.", "These states are calculated without spin–orbit coupling, which would split Pt 5d.", "The remaining notes are on the crystal's structure and ground state.", "The magnetic orders were compared without spin–orbit coupling, which is strong on Rh, and can change which is lowest."], "caution": "The crystal's structure or ground state is in some doubt; see the notes after the results.", "structure": {"cell": {"a": 14.065, "b": 3.898, "c": 6.18, "beta": 105.4}, "sites": [["Rh", "4i", 0.2762, 0, 0.3676], ["Pt", "4i", 0.0926, 0, 0.4466], ["Pt", "4i", 0.1809, 0, 0.9148], ["Pt", "4i", 0.3637, 0, 0.8166], ["Pt", "4i", 0.4544, 0, 0.2714], ["Zn", "2a", 0, 0, 0]], "relaxed_in": "r²SCAN", "starting_structure": "a calculated one from the Alexandria database"}, "values": {"filled_shells": {"Rh 4d": {"electrons_per_atom": 8.2, "centre_eV": -2.7, "lower_mark_eV": -5.6, "upper_mark_eV": -0.4}, "Pt 5d": {"electrons_per_atom": 9.0, "centre_eV": -3.52, "lower_mark_eV": -6.1, "upper_mark_eV": -0.8}, "Zn 3d": {"electrons_per_atom": 10.0, "centre_eV": -7.24, "lower_mark_eV": -7.5, "upper_mark_eV": -5.8}}, "states_at_the_fermi_level_per_eV_per_atom": 1.25, "mean_states_per_eV_per_atom_in_ranges_from_the_fermi_level": {"−1.5 to 0 eV": 1.18, "−0.3 to 0 eV": 1.2, "0 to 0.3 eV": 1.17, "0 to 1.5 eV": 0.59}, "shares_at_the_fermi_level_percent": {"Pt 5d": 67, "Rh 4d": 28, "the rest": 5}, "states_at_the_fermi_level_per_eV_per_atom_of_its_element": {"Rh 4d": 1.94, "Pt 5d": 1.14, "Zn 3d": 0.013}}, "ground_state": {"method": "r²SCAN", "program": "our DFT code", "energy_above_hull_meV_per_atom": 18, "magnetic_order": "ferromagnetic", "kind_of_order_is_decided_in_this_method": false}, "notes_on_the_results": {"notes": ["Within 1.5 eV of the Fermi level the density of states, per eV and atom and averaged over about 0.1 eV, is highest (1.29) at the lower end of that range. Within 1.5 eV of the Fermi level it is lowest (0.25) at +1.10 eV.", "The remaining notes are on the crystal's structure and ground state.", "The magnetic order is undecided, since the lowest states are too close to rank with confidence. DFT often gives a metal weak moments that the real one lacks, so this one's may not be real.", "Spin–orbit coupling takes the ground state's largest spin moment from 0.45 to 0.26 μB."]}, "run_times": {"this_property": ["Our DFT code, r²SCAN single point with density of states (11 atoms, 600 k-points, 3,564-point k-mesh for the density of states, spin-polarised): 2.5 min on 16 vCPUs (AMD EPYC)."]}}